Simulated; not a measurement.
{"formula": "Sc3P", "space_group": "Cmcm", "property": "relaxed structure and formation energy", "method": {"name": "r²SCAN", "program": "dft", "known_error": "On compounds other than oxides and halides in our tests, it missed measured formation enthalpies by 0.06 eV per atom and volumes by 1.6% on average. Its competing phases and elements may have used any of our builds. Put on one zero, their energies agreed within 0.13 meV per atom in nine of ten, but about one magnetic run in fifty ended in another state."}, "notes": ["A learned potential took the relaxation's first steps, and DFT finished it. No distortion of lower symmetry was looked for, except any that an order of spins or orbitals brings, so the crystal may be unstable against one.", "The hull is built from a list of measured and predicted phases of these elements, in the same method. Most of those were relaxed by a learned potential and then loosely by DFT, which in a few left the potential's cell as it was.", "In our tests the cohesive energies of 22 transition metals missed by 0.4 eV per atom on average, and a compound carries its elements' errors in proportion.", "The states at the Fermi level are averaged over about 0.1 eV.", "A label such as Sc1 counts that element's sites, in the structure's order.", "The formation energy is relative to hcp Sc (ferromagnetic in r²SCAN, unlike the real metal; the moments lower that metal by about 40 meV per Sc atom) and black P (measured enthalpies usually start from red P or else from white P, which lies higher)."], "caution": "Some of these results are doubtful; see the notes after them.", "values": {"formation_energy_eV_per_atom": -0.892, "energy_above_hull_meV_per_atom": 0, "cohesive_energy_eV_per_atom": 4.76, "band_gap_eV": 0.0, "states_at_fermi_level_per_eV_per_atom": 0.74, "unenhanced_sommerfeld_coefficient_mJ_per_K2_per_mol_of_atoms": 1.75, "density_g_per_cm3": 3.35, "volume_Å3_per_atom": 20.53, "magnetic_order": "antiferromagnetic", "kind_of_order_is_decided_in_this_method": true, "net_moment_μB_per_formula_unit": 0.0, "dimensions_of_bonding": 3, "is_polar": false, "nearest_neighbours_Å": {"Sc–P": 2.7}, "neighbours": {"Sc1": "3 P (2 at 2.72 and 1 at 3.44 Å, the nearest two 85° apart) and 12 Sc at 3.20 to 3.66 Å", "Sc2": "3 P (2 at 2.70 and 1 at 2.79 Å) and 11 Sc at 3.14 to 3.66 Å", "P": "9 Sc (8 at 2.70 to 2.79 and 1 at 3.44 Å)"}, "lowest_mixture_of_other_formulas": [{"formula": "Sc3P2", "space_group": "Pnma", "share_of_atoms": 0.625, "formation_energy_eV_per_atom": -1.425, "structure_is_from": "the Materials Project"}, {"formula": "Sc", "share_of_atoms": 0.375}], "energy_above_that_mixture_meV_per_atom": -1}, "structure": {"cell": {"a": 3.662, "b": 10.908, "c": 8.221}, "sites": [["Sc", "4c", 0, 0.0684, 0.25], ["Sc", "8f", 0, 0.3593, 0.0547], ["P", "4c", 0, 0.7529, 0.25]], "relaxed_in": "r²SCAN", "before_relaxation": {"source": "a calculated one from the Alexandria database", "space_group": "Cmcm", "cell": {"a": 3.668, "b": 10.856, "c": 8.233}, "sites": [["Sc", "4c", 0, 0.0701, 0.25], ["Sc", "8f", 0, 0.3584, 0.0546], ["P", "4c", 0, 0.7548, 0.25]]}}, "notes_on_the_results": {"notes": ["Through its 3 P, Sc1 shares edges with 2 Sc, and corners with 20 Sc (Sc–P–Sc 65 to 141°). Through its 3 P, Sc2 shares edges with 4 Sc, and corners with 16 Sc (Sc–P–Sc 65 to 141°).", "Another structure of this formula, one from the Materials Project in space group Pnma, lies 1 meV per atom below the crystal, which counts as a tie, and has nearly the same volume.", "DFT often gives a metal weak moments that the real one lacks, so this one's may not be real."]}, "run_times": {"relaxation_and_ground_state": ["The learned potential PET-MAD, first guess at the structure, which DFT may not use (8 atoms): 14 s on 4 vCPUs (AMD EPYC).", "r²SCAN single point, 8 runs (8 atoms): from 8 s (81 k-points, spin-polarised) to 40 s (240 k-points, spin-polarised, light settings) on 4 vCPUs (AMD EPYC), summing to 2.6 min.", "r²SCAN single point, 5 runs (spin-polarised): from 8 s (16 atoms, 120 k-points, light settings) to 23 s (16 atoms, 288 k-points) on 16 vCPUs (AMD EPYC), summing to 70 s.", "r²SCAN relaxation, 3 runs (spin-polarised): from 36 s (16 atoms, 120 k-points, 7 steps) to 39 s (8 atoms, 240 k-points, 12 steps) on 16 vCPUs (AMD EPYC), summing to 1.9 min.", "r²SCAN single point with band energies (16 atoms, 288 k-points, bands at 144 k-points, spin-polarised): 47 s on 16 vCPUs (AMD EPYC).", "Together these used 73 vCPU-minutes."]}}